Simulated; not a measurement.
{"formula": "Cu3PtO6", "space_group": "R3", "property": "dielectric response", "method": {"name": "PBEsol+U (U = 7 eV on Cu) perturbation theory, at 0 K", "program": "dft", "known_error": "In our tests of PBEsol on magnetic insulators, nearly all with a U, the electronic permittivity was typically 17% above the measured one (17 crystals, whose mean errors ran from 5 to 40%), and the static one typically 15% off, mostly too high, and at worst by about 43% (19, many measured at room temperature)."}, "notes": ["HSE06, or a U, can also open a gap in a crystal that is really a metal, and an insulator's response then doesn't apply to it.", "The remaining notes are on the crystal's structure and ground state.", "Without a U, r²SCAN can turn an insulating oxide or halide with moments into a metal.", "r²SCAN can give a metal moments that are too large, or that the real one lacks, and can choose the wrong order."], "caution": "Some of these results are doubtful; see the notes after them.", "values": {"static_permittivity": null, "electronic_permittivity": null, "ionic_permittivity": null, "refractive_index": null, "principal_refractive_indices": null, "birefringence": null, "reflectance_below_the_gap": null, "electronic_polarisability_Å3_per_formula_unit": null, "static_permittivity_tensor": null, "electronic_permittivity_tensor": null, "born_charges_e": null, "infrared_active_frequencies_cm-1": null, "permittivity_that_each_adds": null, "other_optical_frequencies_cm-1": null, "highest_polar_longitudinal_frequency_cm-1": null}, "structure": {"cell": {"a": 5.047, "c": 13.603}, "sites": [["Cu", "3a", 0, 0, 0], ["Cu", "3a", 0, 0, 0.2007], ["Cu", "3a", 0, 0, 0.4927], ["Pt", "3a", 0, 0, 0.6919], ["O", "9b", 0.0071, 0.6993, 0.5967], ["O", "9b", 0.0285, 0.3613, 0.7627]], "relaxed_in": "r²SCAN", "starting_structure": "a calculated one from the Alexandria database"}, "ground_state": {"method": "r²SCAN", "program": "dft", "energy_above_hull_meV_per_atom": 52, "magnetic_order": "antiferromagnetic"}, "notes_on_the_results": {"notes": ["No permittivity is given. In r²SCAN the gap is under 0.3 eV, so the crystal was relaxed again in PBEsol+U, with a U of 7 eV on Cu. These results are for that crystal, and the structure that is given is the one from which it began. The new cell is 4.0% larger, with the space group P1. Any axes, sites and symmetries in these results are that group's. In PBEsol+U the crystal has no gap, so it screens a steady field completely.", "The crystal has no gap in r²SCAN, and a separate run found one of 0.52 eV in HSE06. That gap is without spin–orbit coupling, which could narrow or close it.", "The remaining notes are on the crystal's structure and ground state.", "In its magnetic order, a distortion strains the crystal by up to 1.5% and shifts atoms by up to 0.04 Å, which is averaged out in the structure that is given."]}, "run_times": {"this_property": ["PBEsol+U single point, 4 runs (20 atoms, spin-polarised): from 22 s (24 k-points, light settings) to 1.7 min (60 k-points) on 4 vCPUs (Intel Xeon), summing to 3.4 min.", "PBEsol+U single point (20 atoms, 400 k-points, spin-polarised): 2.5 min on 16 vCPUs (Intel Xeon).", "PBEsol+U search for the lowest filling of the orbitals, 2 runs (20 atoms, 18 k-points, spin-polarised, light settings): 43 s to 5.8 min each on 4 vCPUs (Intel Xeon).", "PBEsol+U relaxation, 2 runs (20 atoms, 192 k-points, spin-polarised): 49 s (2 steps) and 93 s (11 steps) on 16 vCPUs (Intel Xeon).", "PBEsol+U single point with band energies (20 atoms, 400 k-points, bands at 538 k-points, spin-polarised): 4.3 min on 16 vCPUs (Intel Xeon).", "Together these used 3.1 vCPU-hours."]}}